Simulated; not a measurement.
{"film": "amorphous Ga–Zn oxide (Ga:Zn = 1:2)", "defect": "one H in an oxygen vacancy", "method": "Plane-wave PAW DFT in VASP 6.6.1, with the potentials In_d, Ga_d_GW, Zn, O and H, at 450 eV, in a periodic amorphous cell of about 72 metal atoms, made self-consistent at the one k-point (¼, ¼, ¼). Each run begins with a rough one in PBEsol, which in a charged cell gives a BRMIX warning, as it starts from neutral atoms. Every run is a single point at a structure that r²SCAN relaxed in our DFT code, in a cell that a learned potential had quenched. A defect's structure is a minimum from a search about one site. It needn't be the lowest there, nor its charge the stable one. The cell has one defect for about 100 O, and a uniform background cancels any charge. Its O are matched to the perfect film's by the least movement, which also names any vacant site, and a distance from the defect is from the nearest of that site and its H. r²SCAN and LAK are meta-GGAs, and HSE06 is a screened hybrid. A shift is a core electron's binding energy, as XPS sees it, less its element's mean in the perfect cell. An initial-state shift has no hole, and is that of the depth of r²SCAN's 1s level, for the metals too. A shift with the hole comes from the cost in total energy of taking an electron from one atom's O 1s, In 3d, Ga 2p or Zn 2p shell and out of the cell, while the valence electrons relax, without spin, and the atoms and the other core electrons are held. That cost less the 1s level's depth is set against its mean over eight O, or two atoms of that metal, drawn at random from the perfect cell, and the difference is added to the initial-state shift. A defect's cell is aligned with the perfect one on the levels of the half of the atoms that lie furthest from the defect. The atoms described are any hydroxyl's O, the nearest metal to any H on metal and, where electrons are trapped, the nearby metal or pair of metals whose spheres gain most s electrons in r²SCAN. Beside an H, those must also match the metals that hold the electrons in our DFT code. If that leaves no O or no metal, the most changed one is added, which is that within 4 Å whose 1s level the defect moves most, up or down. In, Ga and Zn count as bonded to O within 2.65, 2.35 and 2.5 Å, and to H within 2.45, 2.2 and 2.25, and H to O within 1.3. Sites with no such form, which can be most of them, give no value. Two sites that lead to one form count once, and a quantity is over those that have it in all its methods.", "film's_making": "The film is modelled by 7 cubic, periodic and stoichiometric cells of 156 atoms, with no surface and no hydrogen of their own. A learned potential cooled each from a melt, at 30 K/ps from 1,900 to 700 K, at no pressure. Most compositions were cooled more slowly, but those like this one then tend to crystallise. 1 more of this film's cells was dropped for beginning to crystallise. r²SCAN relaxed the cells to zero pressure, though a cube keeps a shear stress of about 1 GPa, and aged them: it put a vacancy (neutral, and +2) or a proton at each O, or a hydride beside each metal atom, relaxed, undid that and relaxed again, and kept any form that was over 0.04 eV lower with no O–O or metal–metal bond. A wider search can still find lower ones. A sputtered or ALD film isn't made so, and its structure may differ.", "known_errors": "An initial-state shift can have the wrong sign beside a defect: in our first 450 or so defects, r²SCAN's hole added 0.4 to 1.0 eV at a hydroxyl, and took 0.3 to 1.0 eV from a metal with trapped electrons, 0.2 ± 0.1 from a hydride's metal and 0.1 ± 0.2 from an O beside a vacancy. Beside a charged defect that was alone, with no free carriers, the shifts would be roughly 0.2 eV higher for each positive charge and lower for each negative one, which can be 100% of them, and that isn't added. The few drawn atoms leave the zero of the shifts with a hole unsure by about 0.04 eV, or 8% of a shift of 0.5 eV. In five defects' cells, a cutoff of 600 eV or four k-points moved r²SCAN's shifts by at most 0.01 eV, or 2% of their mean size. Between gases, such shifts were within about 5% of those of PySCF with all electrons, though each metal had only two or three gases. No larger cell was tried, and no second code has repeated a film.", "lab_check": "Against hydroxyls' measured O 1s shifts in eight crystalline hydroxides and oxyhydroxides, r²SCAN's were 14% (0.16 eV) off on average, mostly too small, which passes our bar of 25%. LAK's and HSE06's were 12% off. In amorphous InGaZnO₄, ZnGa₂O₄ and ZnAl₂O₄, seven separations of O 1s from a metal's line, less the same in that metal's own oxide, were 92% (0.23 eV) off in r²SCAN, which misses that bar, though the sources themselves scatter by 0.1 to 0.3 eV. The shifts of metal–metal bonds in GaSe and InSe had the right sign and were 33% too small, but are too few for a test. No shift at a vacancy or a hydride was checked.", "summary_of": "XPS shifts", "density_g/cm³": 5.14, "cells": 7, "the Ga 2p shift of a metal with a share of the trapped electrons at charge −1 (with two electrons trapped on metals), with the hole, in eV": {"values": 18, "how_many_of_those_are_of_a_form_that": {"lies over another that a wider search found at its site": 7, "is of a sort that in HSE06 is almost never as stable as charge +1, except in Ga-rich films with no In": 18, "is shallow in r²SCAN, and may ionise in a larger cell": 4, "leaves a lasting rearrangement of the film": 3}, "mean": {"HSE06": -0.6}, "standard_deviation": {"r²SCAN": 0.33, "LAK": 0.34, "HSE06": 0.36}, "least": {"r²SCAN": -1.09, "LAK": -1.14, "HSE06": -1.21}, "most": {"r²SCAN": 0.1, "LAK": 0.14, "HSE06": 0.09}}, "the Ga 2p shift of the nearest metal to an H on metal at charge +1, with the hole, in eV": {"values": 16, "how_many_of_those_are_of_a_form_that": {"leaves a lasting rearrangement of the film": 5}, "mean": {"r²SCAN": 0.25, "LAK": 0.26, "HSE06": 0.27}, "standard_deviation": {"r²SCAN": 0.24, "LAK": 0.25, "HSE06": 0.26}, "least": {"r²SCAN": -0.12, "LAK": -0.14, "HSE06": -0.12}, "most": {"r²SCAN": 0.65, "LAK": 0.68, "HSE06": 0.7}, "mean_by_the_atom's_neighbours,_or_for_a_hydroxyl's_H_by_its_O's": {"3 O and 1 H (13 values)": {"r²SCAN": 0.25, "LAK": 0.26, "HSE06": 0.27}, "4 O and 1 H (3 values)": {"r²SCAN": 0.22, "LAK": 0.26, "HSE06": 0.25}}}, "the Ga 2p shift of the nearest metal to an H on metal at charge −1 (with two electrons trapped on metals), with the hole, in eV": {"values": 10, "how_many_of_those_are_of_a_form_that": {"lies over another that a wider search found at its site": 5, "is of a sort that in HSE06 is almost never as stable as charge +1, except in Ga-rich films with no In": 10, "leaves a lasting rearrangement of the film": 1, "is shallow in r²SCAN, and may ionise in a larger cell": 2}, "mean": {"r²SCAN": -0.09, "LAK": -0.09}, "standard_deviation": {"r²SCAN": 0.37, "LAK": 0.38, "HSE06": 0.42}, "least": {"r²SCAN": -0.6, "LAK": -0.62, "HSE06": -0.67}, "most": {"r²SCAN": 0.67, "LAK": 0.65, "HSE06": 0.74}}, "the O 1s shift of the most changed O within 4 Å at charge +1, with the hole, in eV": {"values": 21, "how_many_of_those_are_of_a_form_that": {"leaves a lasting rearrangement of the film": 7, "lies over another that a wider search found at its site": 1}, "mean": {"r²SCAN": 0.21, "LAK": 0.2, "HSE06": 0.21}, "standard_deviation": {"r²SCAN": 0.34, "LAK": 0.34, "HSE06": 0.36}, "least": {"r²SCAN": -0.63, "LAK": -0.63, "HSE06": -0.65}, "most": {"r²SCAN": 0.92, "LAK": 0.94, "HSE06": 1.02}, "mean_by_the_atom's_neighbours,_or_for_a_hydroxyl's_H_by_its_O's": {"GaZn2 (5 values)": {"r²SCAN": -0.03, "LAK": -0.02, "HSE06": -0.04}, "GaZn3 (10 values)": {"r²SCAN": 0.23, "LAK": 0.22, "HSE06": 0.23}}}, "the O 1s shift of the most changed O within 4 Å at charge −1 (with two electrons trapped on metals), with the hole, in eV": {"values": 23, "how_many_of_those_are_of_a_form_that": {"lies over another that a wider search found at its site": 12, "is of a sort that in HSE06 is almost never as stable as charge +1, except in Ga-rich films with no In": 23, "is shallow in r²SCAN, and may ionise in a larger cell": 6, "leaves a lasting rearrangement of the film": 3}, "mean": {"r²SCAN": -0.34, "LAK": -0.36, "HSE06": -0.37}, "standard_deviation": {"r²SCAN": 0.33, "LAK": 0.35, "HSE06": 0.35}, "least": {"r²SCAN": -0.9, "LAK": -0.95, "HSE06": -0.96}, "most": {"r²SCAN": 0.2, "LAK": 0.23, "HSE06": 0.19}, "mean_by_the_atom's_neighbours,_or_for_a_hydroxyl's_H_by_its_O's": {"GaZn2 (7 values)": {"r²SCAN": -0.42, "LAK": -0.43, "HSE06": -0.45}, "GaZn3 (6 values)": {"r²SCAN": -0.2, "LAK": -0.21, "HSE06": -0.23}, "Zn4 (6 values)": {"r²SCAN": -0.38, "LAK": -0.42, "HSE06": -0.42}}}, "the Zn 2p shift of a metal with a share of the trapped electrons at charge −1 (with two electrons trapped on metals), with the hole, in eV": {"values": 25, "how_many_of_those_are_of_a_form_that": {"lies over another that a wider search found at its site": 16, "is of a sort that in HSE06 is almost never as stable as charge +1, except in Ga-rich films with no In": 25, "leaves a lasting rearrangement of the film": 2, "is shallow in r²SCAN, and may ionise in a larger cell": 6}, "mean": {"r²SCAN": -0.09, "HSE06": -0.16}, "standard_deviation": {"r²SCAN": 0.32, "LAK": 0.34, "HSE06": 0.33}, "least": {"r²SCAN": -0.61, "LAK": -0.69, "HSE06": -0.71}, "most": {"r²SCAN": 0.53, "LAK": 0.52, "HSE06": 0.46}, "mean_by_the_atom's_neighbours,_or_for_a_hydroxyl's_H_by_its_O's": {"2 O (3 values)": {"r²SCAN": 0.17, "LAK": 0.15}, "3 O (21 values)": {"r²SCAN": -0.14, "LAK": -0.17, "HSE06": -0.22}}}, "the Zn 2p shift of the nearest metal to an H on metal at charge +1, with the hole, in eV": {"values": 5, "how_many_of_those_are_of_a_form_that": {"leaves a lasting rearrangement of the film": 2, "lies over another that a wider search found at its site": 1}, "mean": {"r²SCAN": 0.27, "LAK": 0.25, "HSE06": 0.27}, "standard_deviation": {"r²SCAN": 0.21, "LAK": 0.2, "HSE06": 0.22}, "least": {"r²SCAN": -0.03, "LAK": -0.04, "HSE06": -0.04}, "most": {"r²SCAN": 0.52, "LAK": 0.49}}, "the Zn 2p shift of the nearest metal to an H on metal at charge −1 (with two electrons trapped on metals), with the hole, in eV": {"values": 13, "how_many_of_those_are_of_a_form_that": {"is shallow in r²SCAN, and may ionise in a larger cell": 4, "is of a sort that in HSE06 is almost never as stable as charge +1, except in Ga-rich films with no In": 13, "lies over another that a wider search found at its site": 7, "leaves a lasting rearrangement of the film": 2}, "mean": {"r²SCAN": -0.03, "LAK": -0.06, "HSE06": -0.08}, "standard_deviation": {"r²SCAN": 0.18, "LAK": 0.19, "HSE06": 0.18}, "least": {"r²SCAN": -0.27, "LAK": -0.32, "HSE06": -0.31}, "most": {"r²SCAN": 0.28, "LAK": 0.24, "HSE06": 0.27}}, "the change from the perfect film in the mean initial-state shift of the O within 4 Å of the defect at charge +1, in eV": {"values": 21, "how_many_of_those_are_of_a_form_that": {"leaves a lasting rearrangement of the film": 7, "lies over another that a wider search found at its site": 1}, "mean": {"r²SCAN": 0.08}, "standard_deviation": {"r²SCAN": 0.12}, "least": {"r²SCAN": -0.22}, "most": {"r²SCAN": 0.25}}, "the change from the perfect film in the mean initial-state shift of the O within 4 Å of the defect at charge −1 (with two electrons trapped on metals), in eV": {"values": 23, "how_many_of_those_are_of_a_form_that": {"lies over another that a wider search found at its site": 12, "is of a sort that in HSE06 is almost never as stable as charge +1, except in Ga-rich films with no In": 23, "is shallow in r²SCAN, and may ionise in a larger cell": 6, "leaves a lasting rearrangement of the film": 3}, "standard_deviation": {"r²SCAN": 0.09}, "least": {"r²SCAN": -0.27}, "most": {"r²SCAN": 0.12}}, "the change from the perfect film in the number of the cell's O with an initial-state shift of over +0.8 eV at charge +1": {"values": 21, "how_many_of_those_are_of_a_form_that": {"leaves a lasting rearrangement of the film": 7, "lies over another that a wider search found at its site": 1}, "mean": {"r²SCAN": 0.14}, "standard_deviation": {"r²SCAN": 1.49}, "least": {"r²SCAN": -2.0}, "most": {"r²SCAN": 3.0}}, "the change from the perfect film in the number of the cell's O with an initial-state shift of over +0.8 eV at charge −1 (with two electrons trapped on metals)": {"values": 23, "how_many_of_those_are_of_a_form_that": {"lies over another that a wider search found at its site": 12, "is of a sort that in HSE06 is almost never as stable as charge +1, except in Ga-rich films with no In": 23, "is shallow in r²SCAN, and may ionise in a larger cell": 6, "leaves a lasting rearrangement of the film": 3}, "mean": {"r²SCAN": -0.65}, "standard_deviation": {"r²SCAN": 0.83}, "least": {"r²SCAN": -2.0}, "most": {"r²SCAN": 1.0}}}